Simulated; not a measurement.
{"film": "TiN", "face": "TiN(100)", "precursor": "TiCpCl3", "co_reactants": ["N2H4"], "abbreviations": {"CpH": "cyclopentadiene, C5H6", "Cp": "cyclopentadienyl, C5H5"}, "about": "A calculated cycle of thermal atomic layer deposition (ALD), in growth on one face of the film itself, so it says nothing of nucleation on another material. Its values are calculated, and use a measurement only where they say so. The precursor and the process may never have been tried, and volatility wasn't calculated. * marks an adsorbed species, (g) a gas and (s) a solid. Formulas show which atoms are joined, and no multiple bonds.", "caveat": "In rev-vdW-DF2's tests of this slab with Cl, CO and an adatom, a finer k-mesh than the energies' moved an energy of adsorption by up to 0.03 eV (1.4%), a wider cell (where the site was the same) by 0.010 eV (0.5%), and more held layers by 0.12 eV (6.2%), where the percentages are of those energies' mean size. Its low work function can bring the program's warning of density in the vacuum, but 7.5 Å more vacuum moved the energies of NH₃, NH₂ and Br by under 0.001 eV (0.1% of their binding). Vibrations are taken on a rigid slab, so by the reduced mass the stretch of a bond to one of its N, other than H's, can be a quarter or more too low.", "series": ["Thermal ALD on TiN(100) with N2H4, in which the metal's precursor changes", "Thermal ALD on TiN(100) from TiCpCl3, in which the co-reactant changes", "Thermal ALD from TiCpCl3 and N2H4, in which the film or its face changes"], "conditions": "TiCpCl3 at 10 Pa for 2 s, then N2H4 at 100 Pa for 10 s, each followed by 5 s in vacuum.", "method": {"slab": "The slab was cut from the crystal at rev-vdW-DF2's lattice (a = 4.230 Å), and is 6.4 Å thick, with its lowest 50% of atoms held and N and Ti outermost. In rev-vdW-DF2 it had the lowest surface energy of 6 endings with the film's own formula, of 6 low-index faces that aren't polar, each in its smallest cell.", "dft": "Plane-wave PAW DFT in our DFT code. Each adsorbed fragment and each step was calculated alone on a slab about 11 to 14 Å wide. Learned potentials proposed poses and paths, and rev-vdW-DF2 gave the structures and the adsorbates' harmonic vibrations. r²SCAN+rVV10, optB88-vdW and RPBE are single points on those. optB88-vdW is close kin to rev-vdW-DF2, so their agreement shows little. RPBE has no dispersion, and can leave a molecule unbound on those structures, which acts as a false barrier to its landing, so its kinetics means little for bulky precursors.", "network": "The steps were listed by rule: the loss of each ligand, the scissions of small fragments, chosen transfers of H and of ligands, and the ways to volatile products. A step outside that list may be faster. A metal complex or silane that any of our cycles doses is taken only in the pose in which it lands, even where a step makes it on the face. Some have a form that is lower by 0.2 to about 2 eV, so such a step can be far too slow. A larger ligand breaks down only by the one or two routes that a rough search with the learned potential PET-MAD found easiest, and takes H in one order. That choice matters: for one Ru precursor, adding other cycles' carbon fragments cut the growth 7 to 600 times, and the precursor's own deposition thousands of times. On a nitride the metal can also take one NH3, or a fragment of it, which may have fewer H as ligands leave. It keeps that while its other ligands leave in one assumed order. The metal and its N then join a nitride as at a kink, bare or with one adsorbed O, or in the further run with one halogen, and nitrides can grow in every run. No N bridges two adsorbed metal atoms, and the slab's own N can be bonded to, but leaves only by way of the solid. An amine or a hydrazine gives the metal N only by breaking on the face. For crowding, species with only N, H and the metal count as a co-reactant's, whichever reactant brought their N.", "rates": "Harmonic transition-state theory, on the adsorbates' own modes less a saddle's lowest, with those under 50 cm⁻¹ raised to that, and ideal gases with their full entropy. There's no tunnelling, and equivalent paths count once. Diffusion and a molecule's landing in its adsorbed state are assumed to have no barrier. An atom joins or leaves a solid, with no barrier, as a bare adatom. On a flat face a lone one usually lies well above the solid, so the last ligand may leave more easily at a real step or island. A metal atom can also do so with one of the face's O, as at a kink, and in a further run with one halogen. Either can give etching, which may or may not be real. Where DFT's layers of a compound film's own elements, or of Al or Zn, gather into islands, atoms also pass straight between those and the solids, which can speed etching as well as growth, though a step's values are a lone adatom's. Other atoms first have to leave theirs.", "simulation": "Our own mean-field rate equations, with 15 sites a nm² and nothing fitted to measurements, ran from the clean face for up to 100 cycles. Residues can go on building up for thousands, so even a growth that isn't marked as still changing may later fall, or stop. By-products never return, one with a metal, Si or B but no C or H leaves no faster than its vapour pressure in that functional allows (where it isn't also a reactant, and the calculated solids and 100 Pa of O2 can make it up; RPBE's is often many powers of ten above the others', and can give false etching), and the face keeps its structure. In a cycle, residues stay on top and block the face, and a solid that their chemical potentials favour is only noted. The precursor was also run by itself, on the steps that all its cycles on this face share, and once more with its metal's carbides, nitrides, oxides and phosphides free to grow and one atomic layer of the film within reach. Any carbon of its own can also become graphite, with no barrier, in a third such run, and in no other. In those three its own O, and its N except on a nitride, are crowded as its other fragments are. No other solid has a surface of its own, so the model can miss the growth of an oxide that ends a real window. The cycles ended sooner only where they repeated exactly, or were very slow to integrate. Any others are marked as still changing if their deposit varied by over 5% plus 0.005 atoms a nm² in the last 30, unless they swing. A swing's mean can depend on the time steps. The metal and each calculated compound of the film's two elements can grow, with no barrier to nucleation or to mixing, though a bare metal atom reaches a compound only through its pure solid, and one atomic layer of the earlier film can react in each cycle, or in the whole of a reactant's run by itself. Many windows rest on that depth. Bare foreign adatoms that are under 1e-20 a site name no solid, unless the face also holds islands of them, or bare carbon chains.", "crowding": "A fragment's binding weakens as in DFT's layers of it, or of one with the same two or more atoms other than H, and steeply beyond the densest, which a small cell can make too sharp for a large ligand. Any other, and NH3, is raised by the layer's spreading pressure times its van der Waals footprint, and if it's volatile by at most its binding. Any attraction in DFT's layers is left out, unless single atoms gather into islands. A gas with a calculated vapour pressure counts as volatile above 1e-4 Pa, a sharp switch that can itself start or stop the growth. Only this cycle's own layers lend their curves, so another cycle on this face may crowd the same fragment differently. A molecule that may lie on top of the layer takes almost no room, so one that evaporates slowly can pile up past a layer. A metal complex's saddle is raised as its reactants are, and any other by the mean of its two sides. There are no hydrogen bonds between unlike species, so NH3 and H2O are hindered too much. In 5678 of our rev-vdW-DF2 calculations of a fragment or a saddle in a layer of another, made after this rule was chosen, the mean rise was 0.52 eV, and 0.80 eV by this rule, whose mean error was 0.50 eV (77% of the rises' mean size). 40% of those layers were of O, CO, Cl or F, and 75% on pure metals. A full layer can jam, since a step's products need their whole size in it, which can give a false lack of growth. Growth can be very sensitive to those sizes: making one residue 7% smaller cut one cycle's a hundredfold, and giving fragments that differ only in H their own sizes, in place of one, moved some onsets by over 200 K, in several functionals alike. The model also assumes that H crowds only H, that bare metal atoms crowd only each other, that a co-reactant's own O, N, halogen, Si, B, Al or Zn species crowd only each other (but for O beside a halide or oxide precursor), and that all the rest crowd each other. In DFT's layers those groups do crowd each other. The assumption stands in for a real layer's defects and for reactions on top of it, so the groups' amounts can add up to more than a real face holds. One further run has a single group. Where a layer was calculated in two cells, and its lone fragment binds more strongly in the wider one than in the narrower, that gain is left out, as is any smaller repulsion."}, "checks_against_measurements": ["This model missed our pass mark against published processes (70% of each outcome right, and temperatures within 50 K, better than guessing their median and 75% in order). So did an earlier version, whose cases guided its changes. It ran at its own doses, on flat faces, and is fitted to no case, but wasn't built blind to any. Growth counted, self-limited or not, at any temperature that the paper tried, unless one foreign solid stayed favoured. The figures are rev-vdW-DF2's. Its new cases are too few for a pass. Of 6 processes that grew the metal, it grew it in 3, but all of those are just old cases with one more dose. In 6 that grew an oxide or a nitride, it grew no metal, but nothing else either. For 7 precursors, its temperatures of decomposition were a mean 219 K from the published ones (42% of the absolute temperature; +162 K with its sign), or 120 K (23%; +40 K) if their carbon can become graphite, against 85 K for guessing their median. Many of the published ones are only upper bounds, and one is disputed. On the old cases, which are no test of the changes, it grew the metal in 19 of the 24 that did (RPBE in 4, and rev-vdW-DF2 in 2 if every adsorbate crowds every other), and wrongly in 3 of the 11 that didn't. It was off by 78 K (16%; +58 K) in 18 lowest reported temperatures of growth, against 47 K for guessing, and by 267 K (50%; +255 K) in 8 of decomposition, or 126 K (24%; +37 K) with graphite, against 86 K. Temperatures outside 50 to 650 °C count as those ends, and without graphite 9 of the 15 precursors didn't decompose below 650 °C. Most of the processes that grew the metal burn the ligands of Ru, Rh or Ir, and none confirms the model's growth from a chloride, or of a silicide or an aluminide.", "The model also missed our pass mark on published processes for Co, Cu, Ni, Pt, W and four nitrides, with no silicide or aluminide among them. They were listed beforehand, but the model was then changed after runs on closely related cycles, and a few weren't calculated. In rev-vdW-DF2 it grew the metal in 13 of 15 that did (7 if every adsorbate crowds every other, and 4 in RPBE), though two of those were only a Cu precursor's own decomposition. The count stayed at 13 until more of nitrogen's steps were added, which made it 14, but that came after these results had been seen, so the gain is no test. It grew the metal in just 2 of 12 more that had been set aside as poorer tests. It grew a conducting nitride in 2 of 10 that did, and only from 450 °C. Of 28 that gave an oxide, another nitride or nothing, it wrongly grew the conductor in 11 (4 with that crowding), and nothing in 14. With O₂ or O₃ as the only co-reactant, all 12 processes of Co, Cu, Ni and W really gave oxides, but it gave the metal in 7. It was off by a mean 122 K (23% of the absolute temperature; +89 K with its sign) in 11 lowest reported temperatures of growth, most of all on the nitrides, against 79 K for guessing their median. In 11 temperatures of decomposition, many only bounds and none on Cu or Ni, it was off by 264 K (51%; +264 K), or 135 K (26%; +84 K) with graphite, against 66 K. Those figures count as 650 °C the 2 that didn't grow below that, and the 7 that didn't decompose (1 with graphite).", "Against the tabulated enthalpies of 26 whole reactions of 12 precursors (halides, carbonyls and RuO₄), for each molecule of precursor, the mean absolute error was 1.57 eV (47% of the mean size) in rev-vdW-DF2, 1.59 (47%) in r²SCAN+rVV10, 1.94 (57%) in optB88-vdW and 1.76 (52%) in RPBE. Every one was too far uphill in every method, so the methods' spread doesn't show this error. VASP repeated three of them in all but RPBE, and was a further 0.05 to 0.36 eV uphill (2% to 13% of the error). In rev-vdW-DF2, 93 differences between them of over 0.3 eV (5.1 on average) were 15% off, and 95% had the right sign. So rev-vdW-DF2 missed our pass mark (0.5 eV and 15%). For 3 that burn two precursors' ligands, the mean absolute error was 5.53 eV (8.9% of the mean size) in rev-vdW-DF2, 4.46 (7.1%) in r²SCAN+rVV10, 5.67 (9.1%) in optB88-vdW and 4.88 (7.8%) in RPBE. So rev-vdW-DF2 missed our pass mark (the same).", "Against 15 barriers of small molecules on Ru, Rh, Ir and NiAl, derived from measurements (three are those of functionals that match molecular beams, one of them RPBE), the mean absolute error was 0.41 eV (46% of the mean size) in rev-vdW-DF2, 0.50 (55%) in r²SCAN+rVV10, 0.35 (39%) in optB88-vdW and 0.16 (18%) in RPBE. On average rev-vdW-DF2 put the 7 from the gas 0.56 eV (77%) too low, the 5 splittings on the surface 0.29 eV (31%) too low and the 3 recombinations 0.28 eV (22%) too high. In rev-vdW-DF2, 29 differences between them of over 0.2 eV (0.87 on average) were 58% off, and 86% had the right sign. So rev-vdW-DF2 missed our pass mark (0.2 eV and 25%, with differences under 50% off and 85% right in sign). RPBE met it. Trends between faces are barely tested. No measured case had a halogen, a precursor or a large ligand, or was on Mo or a silicide.", "Against 9 binding energies of H, O and small molecules on Ru, Rh and Ir, derived from measurements, the mean absolute error was 0.33 eV (29% of the mean size) in rev-vdW-DF2, 0.49 (43%) in r²SCAN+rVV10, 0.33 (29%) in optB88-vdW and 0.29 (25%) in RPBE. In rev-vdW-DF2, all of them were too strong. RPBE's error is mostly that of NH₃ and two alkanes, which it binds too weakly or not at all. In rev-vdW-DF2, 7 differences between them of over 0.2 eV (0.61 on average) were 25% off, and 100% had the right sign. So rev-vdW-DF2 missed our pass mark (0.2 eV and 25%, with differences under 50% off and 85% right in sign). Trends between faces are barely tested. No measured case had a halogen, a precursor or a large ligand, or was on Mo or a compound."], "this_network": {"fragments": 100, "steps": {"with a saddle": 145, "with no saddle on their lowest proposed path": 6, "with an estimated top": 15, "dropped, since a fragment of theirs falls apart by itself": 5, "left out for want of a value": 8}, "layers": 15, "left_out_such_as": ["Ti(HCl)CpN* → TiCpN* + HCl*", "Ti(NH2)CpCl3* + H* → Ti(NH2)CpCl2* + HCl*", "TiCp(NH)Cl3* → Ti(HCl)CpNCl2*", "TiCp(NH)Cl2* + H* → TiCp(NH)Cl* + HCl*", "Ti(NH2)CpCl* → Ti(HCl)Cp(NH)*", "Ti(NH2)CpCl* + H* → Ti(NH2)(Cp)* + HCl*"]}, "how_steps_are_given": "Each functional's list is the reaction energy and the barrier (electronic, in eV), and log10 of the rate constant per second at 200, 300 and 400 °C. All are for the bare face, and count from reactants that lie apart, so crowding changes them. A rate is the constant times each reactant's coverage, and a landing's is for one site at its dose's pressure. The bonds and the prefactor are rev-vdW-DF2's, and the prefactor goes with the electronic barrier at 300 °C. The lists of fastest steps rank only scissions, chosen transfers and desorption, and not additions or most other reverse steps, which may be faster.", "cycle": {"simulation": "rev-vdW-DF2's at 425 °C", "outcome": "self-limited growth", "its last cycle's balance for each Ti atom, to two figures, without traces but with side reactions, which an endless supply of gas can make huge": "TiCpCl3(g) + 3.3e+07 N2H4(g) → TiN(s) + CpH(g) + 84000 NHNH(g) + 0.88 H2(g) + 1.1e+07 N2(g) + 3 HCl(g) + 4.4e+07 NH3(g)", "route": "One closed route along that cycle's net flows, for one unit of TiN. Others run beside it, so its net reaction needn't be the balance.", "net": {"reaction": "TiCpCl3(g) + 7/4 N2H4(g) → TiN(s) + CpH(g) + 3/4 N2(g) + 3 HCl(g) + NH3(g)", "electronic energy, and free energy at 200, 300 and 400 °C with each gas at 1 bar, in eV": {"rev-vdW-DF2": [-0.17, -2.55, -2.94, -3.34], "r²SCAN+rVV10": [0.02, -2.35, -2.75, -3.14], "optB88-vdW": [-0.15, -2.53, -2.92, -3.31], "RPBE": [-0.14, -2.52, -2.91, -3.3]}, "agreement": "The functionals agree on the sign at 300 °C, where they differ by up to 0.19 eV, or 7% of its mean size."}, "doses": [{"dose": "TiCpCl3", "sum": "TiCpCl3(g) + 1/2 TiCpNCl* → 1/2 TiN(s) + Ti(cyclo[CCHCHCHCH])Cl3* + 1/2 CpH(g) + 1/2 HCl(g)", "steps": [{"step": "TiCpCl3(g) → TiCpCl3*", "rev-vdW-DF2": [-1.91, 0.0, 3.7, 3.7, 3.7], "r²SCAN+rVV10": [-2.55, 0.0, 3.7, 3.7, 3.7], "optB88-vdW": [-2.16, 0.0, 3.7, 3.7, 3.7], "RPBE": [-0.79, 0.0, 3.7, 3.7, 3.7]}, {"step": "TiCpCl3* → Ti(cyclo[CCHCHCHCH])Cl3* + H*", "note": "Its top is the highest of several saddles.", "rev-vdW-DF2": [-0.44, 0.46, 6.8, 7.4, 7.9], "r²SCAN+rVV10": [-0.46, 0.68, 4.4, 5.4, 6.2], "optB88-vdW": [-0.5, 0.59, 5.4, 6.2, 6.9], "RPBE": [0.69, 1.51, -4.4, -1.8, 0.0], "bonds_at_the_saddle": "C–H 1.60 Å", "log10_prefactor": 11.4}, {"step": "TiCpNCl* → TiCpN* + Cl*", "times": "1/2", "rev-vdW-DF2": [0.93, 1.19, 0.7, 2.9, 4.4], "r²SCAN+rVV10": [0.78, 1.23, 0.3, 2.5, 4.1], "optB88-vdW": [0.88, 1.16, 1.0, 3.2, 4.7], "RPBE": [0.65, 1.07, 1.9, 3.9, 5.3], "bonds_at_the_saddle": "Ti–Cl 3.58 Å", "log10_prefactor": 13.3}, {"step": "TiCpN* → TiN* + (Cp)*", "times": "1/2", "rev-vdW-DF2": [1.47, 1.58, -3.3, -0.4, 1.6], "r²SCAN+rVV10": [1.69, 1.73, -5.0, -1.8, 0.4], "optB88-vdW": [1.43, 1.55, -3.0, -0.2, 1.8], "RPBE": [1.84, 2.0, -7.8, -4.2, -1.6], "bonds_at_the_saddle": "Ti–C 3.13 Å", "log10_prefactor": 13.4}, {"step": "(Cp)* + H* → CpH*", "times": "1/2", "rev-vdW-DF2": [0.28, 0.88, 3.3, 5.0, 6.1], "r²SCAN+rVV10": [0.53, 1.11, 0.8, 2.9, 4.4], "optB88-vdW": [0.34, 1.01, 1.9, 3.8, 5.1], "RPBE": [0.14, 0.83, 3.8, 5.4, 6.5], "bonds_at_the_saddle": "C–H 1.39 Å", "log10_prefactor": 12.7}, {"step": "CpH* → CpH(g)", "times": "1/2", "rev-vdW-DF2": [0.69, 0.69, 9.7, 10.8, 11.5], "r²SCAN+rVV10": [0.83, 0.83, 8.1, 9.5, 10.4], "optB88-vdW": [0.8, 0.8, 8.5, 9.8, 10.7], "RPBE": [-0.31, 0.0, 13.0, 13.1, 13.1], "log10_prefactor": 16.8}, {"step": "TiN* → TiN(s), as at a kink, with no saddle by assumption", "times": "1/2", "reaction_energy_eV": {"rev-vdW-DF2": -4.02, "r²SCAN+rVV10": -4.18, "optB88-vdW": -3.94, "RPBE": -3.71}}, {"step": "Cl* + H* → HCl(g)", "times": "1/2", "note": "No minimum was found for HCl*, whose pieces stand for it.", "rev-vdW-DF2": [1.44, 1.44, -0.1, 2.5, 4.3], "r²SCAN+rVV10": [1.84, 1.84, -4.4, -1.0, 1.3], "optB88-vdW": [1.62, 1.62, -2.1, 0.9, 3.0], "RPBE": [1.11, 1.11, 3.4, 5.4, 6.8], "log10_prefactor": 15.2}]}, {"dose": "N2H4", "sum": "Ti(cyclo[CCHCHCHCH])Cl3* + 7/4 N2H4(g) → 1/2 TiN(s) + 1/2 TiCpNCl* + 1/2 CpH(g) + 3/4 N2(g) + 5/2 HCl(g) + NH3(g)", "steps": [{"step": "N2H4(g) → N2H4*", "times": "7/4", "rev-vdW-DF2": [-1.09, 0.0, 5.2, 5.1, 5.1], "r²SCAN+rVV10": [-1.19, 0.0, 5.2, 5.1, 5.1], "optB88-vdW": [-1.13, 0.0, 5.2, 5.1, 5.1], "RPBE": [-0.27, 0.0, 3.2, 2.9, 2.8]}, {"step": "N2H4* → NH2NH* + H*", "times": "7/4", "rev-vdW-DF2": [0.39, 0.71, 6.4, 7.4, 8.2], "r²SCAN+rVV10": [0.16, 0.67, 6.7, 7.7, 8.4], "optB88-vdW": [0.26, 0.73, 6.1, 7.2, 8.0], "RPBE": [0.3, 0.76, 5.8, 7.0, 7.8], "bonds_at_the_saddle": "N–H 1.45 Å", "log10_prefactor": 13.6}, {"step": "NH2NH* → NHNH* + H*", "times": "3/4", "rev-vdW-DF2": [0.51, 1.06, 2.6, 4.4, 5.6], "r²SCAN+rVV10": [0.44, 1.13, 2.0, 3.8, 5.1], "optB88-vdW": [0.43, 1.13, 1.9, 3.8, 5.1], "RPBE": [0.51, 1.18, 1.5, 3.4, 4.7], "bonds_at_the_saddle": "N–H 1.39 Å", "log10_prefactor": 13.7}, {"step": "NH2NH* → NH2* + NH*", "rev-vdW-DF2": [-0.65, 0.89, 4.9, 6.4, 7.5], "r²SCAN+rVV10": [-0.89, 0.86, 5.2, 6.7, 7.8], "optB88-vdW": [-0.81, 0.81, 5.8, 7.2, 8.2], "RPBE": [-0.97, 0.84, 5.4, 6.9, 7.9], "bonds_at_the_saddle": "N–N 1.97 Å", "log10_prefactor": 14.3}, {"step": "NHNH* → NHN* + H*", "times": "3/4", "rev-vdW-DF2": [0.93, 1.52, -1.9, 0.7, 2.5], "r²SCAN+rVV10": [0.83, 1.52, -2.0, 0.6, 2.5], "optB88-vdW": [0.84, 1.57, -2.5, 0.2, 2.1], "RPBE": [0.88, 1.58, -2.6, 0.1, 2.0], "bonds_at_the_saddle": "N–H 1.36 Å", "log10_prefactor": 14.0}, {"step": "NHN* → N2* + H*", "times": "3/4", "rev-vdW-DF2": [-0.43, 0.59, 8.0, 9.0, 9.7], "r²SCAN+rVV10": [-0.47, 0.68, 7.0, 8.1, 9.0], "optB88-vdW": [-0.49, 0.61, 7.8, 8.8, 9.5], "RPBE": [-0.68, 0.45, 9.4, 10.2, 10.7], "bonds_at_the_saddle": "N–H 1.10 Å", "log10_prefactor": 14.1}, {"step": "Ti(cyclo[CCHCHCHCH])Cl3* + H* → TiCpCl3*", "note": "Its top is the highest of several saddles.", "rev-vdW-DF2": [0.44, 0.9, 2.2, 3.9, 5.2], "r²SCAN+rVV10": [0.46, 1.15, -0.5, 1.7, 3.3], "optB88-vdW": [0.5, 1.09, 0.1, 2.2, 3.7], "RPBE": [-0.69, 0.82, 3.0, 4.6, 5.8], "bonds_at_the_saddle": "C–H 1.60 Å", "log10_prefactor": 11.8}, {"step": "TiCpCl3* → TiCpCl2* + Cl*", "note": "Its top is the highest of several saddles.", "rev-vdW-DF2": [-0.96, 0.02, 10.7, 10.8, 10.8], "r²SCAN+rVV10": [-0.8, 0.26, 8.2, 8.7, 9.0], "optB88-vdW": [-0.9, 0.06, 10.3, 10.4, 10.5], "RPBE": [-0.31, 0.82, 2.2, 3.7, 4.8], "bonds_at_the_saddle": "Ti–Cl 3.81 Å", "log10_prefactor": 10.9}, {"step": "N2* → N2(g)", "times": "3/4", "rev-vdW-DF2": [0.47, 0.47, 10.4, 11.2, 11.6], "r²SCAN+rVV10": [0.54, 0.54, 9.7, 10.6, 11.1], "optB88-vdW": [0.52, 0.52, 9.9, 10.7, 11.3], "RPBE": [0.09, 0.09, 13.0, 13.1, 13.1], "log10_prefactor": 15.3}, {"step": "NH2* + NH* → NH3* + N*", "rev-vdW-DF2": [0.68, 0.83, 3.1, 4.5, 5.5], "r²SCAN+rVV10": [0.97, 1.08, 0.4, 2.3, 3.6], "optB88-vdW": [0.91, 1.07, 0.5, 2.4, 3.7], "RPBE": [1.06, 1.3, -1.9, 0.4, 2.0], "bonds_at_the_saddle": "N–H 1.23 Å, N–H 1.40 Å", "log10_prefactor": 11.8}, {"step": "TiCpCl2* + N* → TiCpNCl2*", "note": "Its top is the highest of several saddles.", "rev-vdW-DF2": [-1.45, 0.44, 7.8, 8.6, 9.2], "r²SCAN+rVV10": [-1.67, 0.51, 7.0, 8.0, 8.7], "optB88-vdW": [-1.63, 0.41, 8.1, 8.9, 9.4], "RPBE": [-2.24, 0.35, 8.7, 9.4, 9.9], "bonds_at_the_saddle": "Ti–N 2.08 Å", "log10_prefactor": 12.5}, {"step": "TiCpNCl2* → TiCpNCl* + Cl*", "rev-vdW-DF2": [-0.28, 0.53, 6.2, 7.2, 7.9], "r²SCAN+rVV10": [-0.35, 0.55, 6.0, 7.0, 7.8], "optB88-vdW": [-0.27, 0.54, 6.2, 7.2, 7.9], "RPBE": [0.15, 0.82, 3.1, 4.6, 5.7], "bonds_at_the_saddle": "Ti–Cl 2.71 Å", "log10_prefactor": 11.9}, {"step": "TiCpNCl* → TiCpN* + Cl*", "times": "1/2", "values": "as above"}, {"step": "TiCpN* → TiN* + (Cp)*", "times": "1/2", "values": "as above"}, {"step": "(Cp)* + H* → CpH*", "times": "1/2", "values": "as above"}, {"step": "CpH* → CpH(g)", "times": "1/2", "values": "as above"}, {"step": "TiN* → TiN(s), as at a kink, with no saddle by assumption", "times": "1/2", "values": "as above"}, {"step": "NH3* → NH3(g)", "rev-vdW-DF2": [0.86, 0.86, 7.0, 8.4, 9.3], "r²SCAN+rVV10": [0.93, 0.93, 6.2, 7.7, 8.8], "optB88-vdW": [0.89, 0.89, 6.7, 8.1, 9.1], "RPBE": [0.37, 0.37, 12.2, 12.7, 13.0], "log10_prefactor": 15.9}, {"step": "Cl* + H* → HCl(g)", "times": "5/2", "values": "as above"}]}]}, "competing_reactions": {"fastest_steps_of_each_reactant_and_ligand": {"TiCpCl3*": [{"step": "TiCpCl3* + H* → TiCl3* + CpH*", "note": "Its top is the highest of several saddles.", "rev-vdW-DF2": [-0.16, 0.05, 11.6, 11.6, 11.7], "r²SCAN+rVV10": [0.2, 0.44, 7.4, 8.2, 8.8], "optB88-vdW": [-0.08, 0.16, 10.4, 10.7, 10.9], "RPBE": [0.54, 0.71, 4.6, 5.9, 6.8], "bonds_at_the_saddle": "Ti–C 2.43 Å, C–H 1.42 Å", "log10_prefactor": 12.1}, {"step": "TiCpCl3* → TiCpCl2* + Cl*", "values": "as above"}, {"step": "TiCpCl3* → Ti(cyclo[CCHCHCHCH])Cl3* + H*", "values": "as above"}, {"step": "TiCpCl3* → TiCpCl3(g)", "rev-vdW-DF2": [1.91, 1.91, -2.6, 0.8, 3.1], "r²SCAN+rVV10": [2.55, 2.55, -9.5, -4.9, -1.7], "optB88-vdW": [2.16, 2.16, -5.3, -1.4, 1.2], "RPBE": [0.79, 0.79, 9.3, 10.6, 11.5], "log10_prefactor": 17.6}], "N2H4*": [{"step": "N2H4* → 2 NH2*", "rev-vdW-DF2": [-1.46, 0.41, 9.9, 10.5, 10.9], "r²SCAN+rVV10": [-1.8, 0.47, 9.2, 10.0, 10.5], "optB88-vdW": [-1.63, 0.35, 10.5, 11.0, 11.4], "RPBE": [-1.76, 0.4, 10.0, 10.6, 11.0], "bonds_at_the_saddle": "N–N 1.79 Å", "log10_prefactor": 14.1}, {"step": "N2H4* → N2H4(g)", "rev-vdW-DF2": [1.09, 1.09, 6.3, 8.1, 9.3], "r²SCAN+rVV10": [1.19, 1.19, 5.2, 7.2, 8.6], "optB88-vdW": [1.13, 1.13, 5.8, 7.7, 9.0], "RPBE": [0.27, 0.27, 13.0, 13.1, 13.1], "log10_prefactor": 17.7}, {"step": "N2H4* → NH2NH* + H*", "values": "as above"}], "(Cp)*": [{"step": "(Cp)* → cyclo[CCHCHCHCH]* + H*", "rev-vdW-DF2": [1.65, 2.11, -9.1, -5.4, -2.8], "r²SCAN+rVV10": [1.47, 2.15, -9.5, -5.7, -3.1], "optB88-vdW": [1.56, 2.19, -9.9, -6.1, -3.4], "RPBE": [1.68, 2.21, -10.1, -6.2, -3.5], "bonds_at_the_saddle": "C–H 1.62 Å", "log10_prefactor": 13.2}, {"step": "(Cp)* → CHCHCHCHCH*", "rev-vdW-DF2": [2.23, 2.43, -12.8, -8.4, -5.3], "r²SCAN+rVV10": [2.11, 2.42, -12.7, -8.3, -5.3], "optB88-vdW": [2.08, 2.4, -12.5, -8.2, -5.1], "RPBE": [2.05, 2.6, -14.6, -9.9, -6.6], "bonds_at_the_saddle": "C–C 2.18 Å", "log10_prefactor": 13.0}]}, "the_precursor_alone": {"about": "One dose and purge of the precursor on the clean face at 400 °C, in rev-vdW-DF2's simulation.", "gases_given_off_less_taken_up_per_nm2": {"TiCpCl3(g)": -1.9, "CpH(g)": 0.4, "HCl(g)": 0.21, "H2(g)": 0.19}, "left_on_each_nm2": {"Ti(cyclo[CCHCHCHCH])Cl3*": 0.99, "TiCpCl2*": 0.48, "TiCl4*": 0.4, "TiCpCl*": 0.071}, "one_of_its_routes": "TiCpCl3(g) → 1/2 Ti(cyclo[CCHCHCHCH])Cl3* + 1/2 TiCpCl2* + 1/2 HCl(g)", "steps": [{"step": "TiCpCl3(g) → TiCpCl3*", "values": "as above"}, {"step": "TiCpCl3* → TiCpCl2* + Cl*", "times": "1/2", "values": "as above"}, {"step": "TiCpCl3* → Ti(cyclo[CCHCHCHCH])Cl3* + H*", "times": "1/2", "values": "as above"}, {"step": "Cl* + H* → HCl(g)", "times": "1/2", "values": "as above"}]}, "by_thermodynamics": {"about": "Each reactant's most favourable overall reaction by itself or with the film, whatever its rate, among the calculated solids and this network's gases, by rev-vdW-DF2's free energy at 300 °C.", "TiCpCl3": {"reaction": "TiCpCl3(g) → 1/4 TiC(s) + 7/2 C(s) + 3/4 TiCl4(g) + 5/4 CH4(g)", "electronic energy, and free energy at 200, 300 and 400 °C with each gas at 1 bar, in eV": {"rev-vdW-DF2": [-1.52, -2.09, -2.19, -2.29], "r²SCAN+rVV10": [-1.51, -2.09, -2.19, -2.29], "optB88-vdW": [-1.55, -2.13, -2.23, -2.32], "RPBE": [-1.19, -1.77, -1.87, -1.96]}, "agreement": "The functionals agree on the sign at 300 °C, where they differ by up to 0.36 eV, or 17% of its mean size."}, "N2H4": {"reaction": "N2H4(g) → 2 H2(g) + N2(g)", "electronic energy, and free energy at 200, 300 and 400 °C with each gas at 1 bar, in eV": {"rev-vdW-DF2": [-0.21, -1.88, -2.13, -2.38], "r²SCAN+rVV10": [-0.06, -1.73, -1.98, -2.23], "optB88-vdW": [-0.34, -2.0, -2.25, -2.51], "RPBE": [-0.4, -2.07, -2.32, -2.57]}, "agreement": "The functionals agree on the sign at 300 °C, where they differ by up to 0.34 eV, or 16% of its mean size."}}, "decomposition_in_the_gas": {"method": "Single points in Gaussian bases in our DFT code, on PBE0-D3(BJ) structures, for the single steps that a search with the learned potential OrbMol-v2 found likeliest. Saddles have transition-state theory's rates, and bonds that break without one a ceiling, from rejoining at every collision. The rates are for 10 Pa of the vapour in 100 Pa of N2, and are forward ones alone, so less is lost where the products rejoin. Surfaces, chains and routes of several steps aren't counted, and can be far faster. Against 5 measured rates of silanes' and aluminium alkyls' eliminations at high pressure, the rates were off by a mean factor of 18.1 in ωB97M-V, 19.8 in PBE0-D3(BJ) and 86.0 in r²SCAN-D4. As free-energy barriers, in ωB97M-V, 8 differences between them of over 0.2 eV (0.68 on average) were 29% off, and 100% had the right sign. So ωB97M-V missed our pass mark (tenfold, with differences under 50% off and 85% right in sign). No transition metal's rate was checked, nor the slowing at low pressure. These rates aren't in the simulation.", "TiCpCl3": {"fastest_at_400_°C": "TiCpCl3 → TiCl3 + Cp", "doubts": ["Some of these results are doubtful; see the notes after them."], "log10 of a ceiling on the calculated channels' forward rate per second at 200, 300 and 400 °C": {"ωB97M-V": [-12.3, -6.8, -3.0], "PBE0-D3(BJ)": [-13.6, -7.9, -3.9], "r²SCAN-D4": [-15.0, -9.1, -4.9], "ωB97M(2)": [-17.0, -10.7, -6.3], "CCSD(T)": [-16.8, -10.5, -6.1]}, "notes_on_the_results": {"doubts": ["ωB97M-V's energy of TiCpCl3 → TiCl3 + Cp is 40 kJ/mol below CCSD(T)'s 346 (both electronic), so the main value is unsure."]}}, "N2H4": {"fastest_at_400_°C": "N2H4 → 2 NH2", "doubts": ["The total lacks N2H4 → NHNH + H2, which has no rate but may be faster."], "log10 of a ceiling on the calculated channels' forward rate per second at 200, 300 and 400 °C": {"ωB97M-V": [-16.7, -11.6, -8.0], "PBE0-D3(BJ)": [-16.1, -11.1, -7.6], "r²SCAN-D4": [-13.5, -9.0, -5.9], "ωB97M(2)": [-16.8, -11.7, -8.1], "CCSD(T)": [-15.6, -10.7, -7.3]}}}}, "simulated_growth": {"about": "Simulated every 25 °C. Growth is the metal's atoms a nm² in the last cycle, and counts from 0.15. It's unlimited, as in chemical vapour deposition, if it's over 30 or if a dose of the precursor by itself still deposits over a quarter as much after 200 to 1,900 s of it, on the shared steps, which lack any traps or routes that this cycle's add. That deposit may then still be changing, by tenfold or more. What one reactant deposits otherwise is named at about that share, and etching is a net loss of the metal. Such rates assume an endless supply of gas. Self-limited growth needn't be saturated, since the cycle may clear the residues that stop a reactant by itself. A window is where growth is self-limited, the metal's share of the deposit is within 9 at.% of the film's, the precursor doesn't go on depositing with its residues, and no foreign solid is named. One is named only if it's favoured at the end of every dose (in unlimited growth, of the precursor's), among the elements and the incomplete set of compounds, nearly all binary, that were calculated. The face also has to hold over one atom a nm² of each of its foreign elements, even if only in whole ligands, so a solid may be favoured within a window too. Of several, the one that gains most for each of its atoms is named, though another may be more stable. All four functionals put every checked deposition from a halide, a carbonyl or RuO4 too far uphill, by about half of its enthalpy's mean size, so a lack of growth, or etching, may be false even where they agree.", "doubt": "On a nitride the model has only some of the states through which a real cycle may run, and the metal has to lose its halogens and organic ligands before it joins the film. That can decide the outcome, so a lack of growth may be false. The precursor's carbon has no sink in the model's main runs, so any that stays shuts the face, and limits the growth by assumption. A lack of deposition by the precursor alone, or a window's upper end, is therefore no sign that it's stable. In the other limit, if its carbon can also become graphite with no barrier, which may be too easy, the precursor alone still stops up to 650 °C in rev-vdW-DF2. Other residues, or fragments that don't reach bare C, can still shut the face, so that is no sign of stability either.", "rev-vdW-DF2": {"outcomes": {"50 to 400 °C": "no growth of TiN", "425 to 650 °C": "self-limited growth"}, "°C": [100, 150, 200, 250, 300, 350, 400], "Ti in a cycle": [0, 0, 0, 0, 0, 0.0051, 0.061], "N in a cycle": [0, 0, 0, 0, 0, 0.0051, 0.061], "Ti from the precursor alone, with no sink for its carbon": [0, 0, 0, 0, 0, 0, 0], "Ti from the precursor alone, if its residues can form solids, and its carbon graphite, with no barrier": [0, 0, 0, 0, 0, 0, 0], "C left in broken ligands by its first dose": [7.7, 7.6, 7.3, 7.1, 6.4, 5.3, 5.0], "at_400_°C_where_the_cycles_give_no_growth": {"left_on_each_nm2": {"TiCpNCl*": 2.2, "TiCp(NH)Cl*": 0.18}, "most_limiting_step": "TiCpN* → TiN* + (Cp)*, in the dose and purge of TiCpCl3. Its barrier on the bare face is 1.58 eV. Made ten times faster both ways, it raises the growth a few cycles later from 0.061 to 0.16, the most of 34 tried that pile up no residue. Over the last 20 of 200 more cycles the mean growth is 0.16 with that haste, and 0.061 without."}}, "r²SCAN+rVV10": {"outcomes": {"50 to 475 °C": "no growth of TiN", "500 to 650 °C": "self-limited growth"}, "°C": [100, 150, 200, 250, 300, 350, 400], "Ti in a cycle": [0, 0, 0, 0, 0, 0, 0.011], "N in a cycle": [0, 0, 0, 0, 0, 0, 0.011], "Ti from the precursor alone, with no sink for its carbon": [0, 0, 0, 0, 0, 0, 0], "Ti from the precursor alone, if its residues can form solids, and its carbon graphite, with no barrier": [0, 0, 0, 0, 0, 0, 0], "C left in broken ligands by its first dose": [8.2, 7.4, 6.0, 7.3, 7.2, 6.5, 6.6], "at_400_°C_where_the_cycles_give_no_growth": {"left_on_each_nm2": {"TiCpNCl*": 1.6, "TiCpNCl2*": 0.92}, "most_limiting_step": "N2H4* → NH2NH* + H*, in the dose and purge of N2H4. Its barrier on the bare face is 0.67 eV. Made ten times faster both ways, it raises the growth a few cycles later from 0.011 to 0.021, the most of 33 tried that pile up no residue. Over the last 20 of 200 more cycles the mean growth is 0.021 with that haste, and 0.011 without."}}, "optB88-vdW": {"outcomes": {"50 to 425 °C": "no growth of TiN", "450 to 650 °C": "self-limited growth"}, "°C": [100, 150, 200, 250, 300, 350, 400], "Ti in a cycle": [0, 0, 0, 0, 0, 0.0055, 0.04], "N in a cycle": [0, 0, 0, 0, 0, 0.0055, 0.04], "Ti from the precursor alone, with no sink for its carbon": [0, 0, 0, 0, 0, 0, 0], "Ti from the precursor alone, if its residues can form solids, and its carbon graphite, with no barrier": [0, 0, 0, 0, 0, 0, 0], "C left in broken ligands by its first dose": [6.5, 7.4, 7.3, 6.9, 5.6, 4.9, 5.4], "at_400_°C_where_the_cycles_give_no_growth": {"left_on_each_nm2": {"TiCpNCl*": 2.2, "TiCpNCl2*": 0.21, "Cl*": 0.055}, "most_limiting_step": "TiCpN* → TiN* + (Cp)*, in the dose and purge of TiCpCl3. Its barrier on the bare face is 1.55 eV. Made ten times faster both ways, it raises the growth a few cycles later from 0.04 to 0.099, the most of 37 tried that pile up no residue. Over the last 20 of 200 more cycles the mean growth is 0.098 with that haste, and 0.04 without."}}, "RPBE": {"outcomes": {"50 to 125 °C": "no growth of TiN", "150 °C": "no growth of TiN, with solid C favoured", "175 to 650 °C": "no growth of TiN"}, "°C": [100, 150, 200, 250, 300, 350, 400], "Ti in a cycle": [0, 0, 0, 0, 0, 0, 0], "N in a cycle": [0, 0, 0, 0, 0, 0, 0], "Ti from the precursor alone, with no sink for its carbon": [0, 0, 0, 0, 0, 0, 0], "Ti from the precursor alone, if its residues can form solids, and its carbon graphite, with no barrier": [0, 0, 0, 0, 0, 0, 0], "C left in broken ligands by its first dose": [0, 0, 0, 0, 0, 0, 0], "at_400_°C_where_the_cycles_give_no_growth": {"left_on_each_nm2": {"TiCpNCl*": 0.57, "TiCpNCl2*": 0.42, "NH*": 0.14, "(Cp)*": 0.06}, "most_limiting_step": "Cl* + H* → HCl(g), in the dose and purge of N2H4. Its barrier on the bare face is 1.11 eV. Made ten times faster both ways, it raises the growth a few cycles later from 0.0049 to 0.023, the most of 5 tried that pile up no residue. Over the last 20 of 200 more cycles the mean growth is 0.014 with that haste, and 0.0054 without."}}, "rev-vdW-DF2, if every adsorbate crowds every other": {"50 to 400 °C": "no growth of TiN", "425 to 650 °C": "self-limited growth"}, "rev-vdW-DF2, if a metal atom can join or leave the film with one halogen, as at a kink": {"50 to 400 °C": "no growth of TiN", "425 to 650 °C": "self-limited growth"}}, "one_simulated_cycle": {"about": "Cycle 16 of rev-vdW-DF2's simulation at 425 °C, on each nm². Only the largest amounts are given.", "doses": [{"dose": "TiCpCl3", "gases_given_off_less_taken_up": {"TiCpCl3(g)": -0.2, "CpH(g)": 0.099, "HCl(g)": 0.039}, "left_after_its_purge": {"TiCpNCl*": 1.9, "Ti(cyclo[CCHCHCHCH])Cl3*": 0.15, "(Cp)*": 0.11, "TiCp(NH)Cl*": 0.088, "TiCl4*": 0.06}, "change_in_solids": {"TiN(s)": 0.089}}, {"dose": "N2H4", "gases_given_off_less_taken_up": {"NH3(g)": 8600000, "N2H4(g)": -6500000, "N2(g)": 2200000, "NHNH(g)": 17000, "HCl(g)": 0.55, "H2(g)": 0.17, "CpH(g)": 0.1}, "left_after_its_purge": {"TiCpNCl*": 2.0, "TiCp(NH)Cl*": 0.087, "(Cp)*": 0.071}, "change_in_solids": {"TiN(s)": 0.11}}]}, "simulated_window_up_to_400_°C": {"rev-vdW-DF2": "none", "r²SCAN+rVV10": "none", "optB88-vdW": "none", "RPBE": "none", "agreement": "No functional has one.", "rev-vdW-DF2, if every adsorbate crowds every other": "none", "rev-vdW-DF2, if the steps whose tops weren't found have no barrier": "none", "rev-vdW-DF2, if a metal atom can join or leave the film with one halogen, as at a kink": "none", "solids_within_a_cycle": "At 425 °C rev-vdW-DF2 favours solid C after TiCpCl3, by 0.84 eV an atom. The model keeps such atoms on top, for another dose to remove, so a real film may be less pure, or that solid."}}